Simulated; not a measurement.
{"formula": "CaSn(H2PO2)6", "space_group": "R-3", "property": "orbital make-up of the electronic states", "method": {"name": "r²SCAN+rVV10, with Löwdin's projections of the states", "program": "our DFT code", "known_error": "In our tests on 61 crystals, our DFT code and VASP agreed within 0.05 eV on a centre and 1 point on a share nine times in ten, but another choice of orbitals often changes a share by 10 to 60% of itself, and typically moves a centre by 0.1 eV, or by 0.3 for an early metal's d and 0.7 for a metal's p."}, "notes": ["Our DFT code projects the states on free atoms' orbitals, made orthogonal by Löwdin's method, and our own script averages over energy, so counts and shares are approximate.", "A shell's centre is the mean energy of the middle 80% of its filled states, over all its element's atoms, and its marks are the means around their 10% and 90% points. Its count includes its share of the bonds, so a formally empty shell has one too.", "What a shell has below the lowest energy that is counted, as in the 2s bands of N, O and F, is left out, so its count can be short.", "Energies are from the valence-band top, and states are counted down to −12 eV, or −17 for Sn 5s. A shell may have gaps between its marks, so its centre is a mean and needn't be a level. Weight in a distant band can pull a mark far out, and the centre too.", "The shares of the highest filled and the lowest empty state are means over any states that are degenerate with them. Those within 0.3 eV can differ, since a flatter band nearby can outweigh that state.", "The rest of the states lies in shells that aren't named, such as most elements' outer s, or in no orbital, as between the atoms. Most metals' empty p shells aren't projected on, so their neighbours' counts and shares take in part of that weight.", "The empty d shell of Ca is projected on for the shares, and not for the counts.", "The d shell of Ca is wide enough to take in part of the neighbours' states, so its weight in the filled states can be too high.", "These states are calculated without spin–orbit coupling, which would split Sn 5p.", "The remaining notes are on the crystal's structure and ground state.", "The gap in r²SCAN+rVV10 is typically 20 to 30% too narrow, by our tests."], "values": {"filled_shells": {"Sn 5s": {"electrons_per_atom": 0.6, "centre_eV": -7.88, "lower_mark_eV": -9.6, "upper_mark_eV": -3.5}, "Sn 5p": {"electrons_per_atom": 1.0, "centre_eV": -5.37, "lower_mark_eV": -8.7, "upper_mark_eV": -2.3}, "H 1s": {"electrons_per_atom": 1.0, "centre_eV": -3.97, "lower_mark_eV": -8.9, "upper_mark_eV": -0.4}, "P 3p": {"electrons_per_atom": 1.9, "centre_eV": -4.85, "lower_mark_eV": -7.5, "upper_mark_eV": -2.9}, "O 2p": {"electrons_per_atom": 5.0, "centre_eV": -2.4, "lower_mark_eV": -5.9, "upper_mark_eV": -0.5}}, "shares_within_0.3_eV_of_the_valence_band_top_percent": {"O 2p": 66, "H 1s": 27, "P 3p": 3, "the rest": 4}, "shares_within_0.3_eV_of_the_conduction_band_bottom_percent": {"Sn 5s": 38, "O 2p": 19, "P 3p": 17, "H 1s": 4, "the rest": 22}, "shares_of_the_highest_filled_state_percent": {"O 2p": 66, "H 1s": 26, "P 3p": 3, "Sn 5p": 1, "the rest": 4}, "shares_of_the_lowest_empty_state_percent": {"Sn 5s": 35, "P 3p": 20, "O 2p": 17, "H 1s": 3, "the rest": 24}}, "structure": {"cell": {"a": 11.644, "c": 9.729}, "sites": [["Ca", "3a", 0, 0, 0], ["Sn", "3b", 0, 0, 0.5], ["H", "18f", 0.0071, 0.3636, 0.9445], ["H", "18f", 0.0375, 0.5123, 0.3157], ["P", "18f", 0.0332, 0.8121, 0.7174], ["O", "18f", 0.0496, 0.8691, 0.8585], ["O", "18f", 0.0581, 0.1654, 0.3819]], "relaxed_in": "r²SCAN+rVV10", "starting_structure": "a measured one from the Crystallography Open Database"}, "ground_state": {"method": "r²SCAN+rVV10", "program": "our DFT code", "energy_above_hull_meV_per_atom": 63, "magnetic_order": "none"}, "run_times": {"this_property": ["Our DFT code, r²SCAN+rVV10 single point with density of states, 2 runs (32 atoms, 4×4×4 k-mesh, 8×8×8 k-mesh for the density of states): 27 to 31 s each on 16 vCPUs (AMD EPYC).", "Of these, the runs added for the analysis of the shells (methods run: r²SCAN+rVV10) used 7.2 vCPU-minutes.", "Of these, the runs added for the analysis of the band edges (methods run: r²SCAN+rVV10) used 8.3 vCPU-minutes.", "A calculation may also rest on runs that weren't added for it."]}}